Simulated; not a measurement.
{"formula": "SrAu7In2Si2", "space_group": "C2/m", "property": "orbital make-up of the electronic states", "method": {"name": "r²SCAN, with Löwdin's projections of the states", "program": "our DFT code", "known_error": "In our tests on 61 crystals, our DFT code and VASP agreed within 0.05 eV on a centre and 1 point on a share nine times in ten, but another choice of orbitals often changes a share by 10 to 60% of itself, and typically moves a centre by 0.1 eV, or by 0.3 for an early metal's d and 0.7 for a metal's p."}, "notes": ["Our DFT code projects the states on free atoms' orbitals, made orthogonal by Löwdin's method, and our own script averages over energy, so counts and shares are approximate.", "A shell's centre is the mean energy of the middle 80% of its filled states, over all its element's atoms, and its marks are the means around their 10% and 90% points. Its count includes its share of the bonds, so a formally empty shell has one too.", "Energies are from the Fermi level, and states are counted down to −12 eV, or −17 for In 5s, In 5p and Si 3p. A shell may have gaps between its marks, so its centre is a mean and needn't be a level. Weight in a distant band can pull a mark far out, and the centre too.", "Densities of states are of both spins, and are converged to about 5%, except beside narrow peaks and in dips. Those at the Fermi level are averaged over about 0.1 eV, so beside a steep edge they take in its tail.", "The rest of the states lies in shells that aren't named, such as most elements' outer s, or in no orbital, as between the atoms. Most metals' empty p shells aren't projected on, so their neighbours' counts and shares take in part of that weight.", "The empty d shell of Sr is projected on for the shares, and not for the counts.", "The d shell of Sr is wide enough to take in part of the neighbours' states, so its weight at the Fermi level can be too high.", "These states are calculated without spin–orbit coupling, which would split Au 5d and In 5p."], "values": {"filled_shells": {"Au 5d": {"electrons_per_atom": 9.7, "centre_eV": -4.98, "lower_mark_eV": -6.6, "upper_mark_eV": -3.5}, "In 5s": {"electrons_per_atom": 1.5, "centre_eV": -5.28, "lower_mark_eV": -8.0, "upper_mark_eV": -1.2}, "In 5p": {"electrons_per_atom": 2.0, "centre_eV": -3.54, "lower_mark_eV": -7.5, "upper_mark_eV": -0.4}, "Si 3p": {"electrons_per_atom": 3.2, "centre_eV": -4.43, "lower_mark_eV": -7.7, "upper_mark_eV": -1.1}}, "states_at_the_fermi_level_per_eV_per_atom": 0.36, "mean_states_per_eV_per_atom_in_ranges_from_the_fermi_level": {"−1.5 to 0 eV": 0.27, "−0.3 to 0 eV": 0.33, "0 to 0.3 eV": 0.4, "0 to 1.5 eV": 0.36}, "shares_at_the_fermi_level_percent": {"In 5p": 26, "Si 3p": 13, "Au 5d": 13, "Sr 4d": 11, "In 5s": 6, "the rest": 33}, "states_at_the_fermi_level_per_eV_per_atom_of_its_element": {"Sr 4d": 0.47, "Au 5d": 0.078, "In 5s": 0.13, "In 5p": 0.56, "Si 3p": 0.28}}, "structure": {"cell": {"a": 6.848, "b": 6.972, "c": 11.023, "beta": 100.04}, "sites": [["Sr", "2a", 0, 0, 0], ["Au", "2b", 0, 0.5, 0], ["Au", "4i", 0.3628, 0, 0.5799], ["Au", "8j", 0.1152, 0.2977, 0.7793], ["In", "4i", 0.1061, 0, 0.3679], ["Si", "4i", 0.295, 0, 0.7942]], "relaxed_in": "r²SCAN", "starting_structure": "a calculated one from the Alexandria database"}, "ground_state": {"method": "r²SCAN", "program": "our DFT code", "energy_above_hull_meV_per_atom": 82, "magnetic_order": "none"}, "notes_on_the_results": {"notes": ["Within 1.5 eV of the Fermi level the density of states, per eV and atom and averaged over about 0.1 eV, is highest (0.42) at +0.70 eV. Within 1.5 eV of the Fermi level it is lowest (0.15) at −0.70 eV."]}, "run_times": {"this_property": ["Our DFT code, r²SCAN single point with density of states, 2 runs (12 atoms, 256 k-points, 1,176-point k-mesh for the density of states): 46 to 49 s each on 16 vCPUs (AMD EPYC).", "Of these, the runs added for the analysis of the shells (methods run: r²SCAN) used 13 vCPU-minutes.", "Of these, the runs added for the analysis of the Fermi level (methods run: r²SCAN) used 12 vCPU-minutes.", "A calculation may also rest on runs that weren't added for it."]}}